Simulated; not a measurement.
{"formula": "Al2O3", "space_group": "R-3c", "property": "a dopant's or impurity's charge states, levels and formation energy", "of": {"defect": "interstitial W"}, "series": ["Guests between the atoms in Al2O3 (R-3c)", "W between the atoms in different crystals"], "results": {"r²SCAN": {"method": {"name": "r²SCAN supercell at one k-point, searched from several starting structures in PBEsol, with more supplied afterwards, corrected for its size, and set against HSE06's band edges, with the energies of the states that are stable or nearly so from a larger supercell of 190 atoms", "program": "VASP 6.6.1 for the supercells and the alignment of the band edges, and our DFT code for the host's permittivities, gap in HSE06 and competing phases, with our own scripts for the search, the relaxations and the size correction", "known_error": "As it's run here, against 10 measured levels of interstitials (all in Si or Ge), this method was 0.08 eV off on average, or 7% of the gap (18% at worst), where guessing mid-gap is 27% off. Any that it didn't find in the gap (2) count as at its edge. That passed our mark. As it's run here, against 33 measured levels of 4d and 5d metals on a site (21 in Si or Ge), this method was 0.18 eV off on average, or 14% of the gap (35% at worst), and mostly too high, where guessing mid-gap is 26% off. Any that it didn't find in the gap (5) count as at its edge. That passed our mark. The tests of the method as it's run here weren't blind: the calculation, and our rules for which values count, were refined after results on those cases had been seen, though nothing was fitted to them. Formation energies were checked only for 8 interstitial 3d metals in Si, and were 0.43 eV (16%) from measured ones on average, and mostly too low.", "formation_energies": "They are VASP's, all lowered by 0.21 eV, which is our DFT code's difference from it on single points at a charge of +3, each with its own elements. That is because VASP's PAW files here are lighter. At a charge of +6 the shifted energy still lies about 0.34 eV above our DFT code's."}, "values": {"host_band_gap_in_HSE06_eV": 8.11, "stable_charges": [6, 5, 4, 3, 2, 1, 0, -2], "transition_levels": [{"charges": "+6/+5", "above_valence_band_eV": 1.83, "below_conduction_band_eV": 6.28}, {"charges": "+5/+4", "above_valence_band_eV": 3.01, "below_conduction_band_eV": 5.1}, {"charges": "+4/+3", "above_valence_band_eV": 3.13, "below_conduction_band_eV": 4.98}, {"charges": "+3/+2", "above_valence_band_eV": 4.6, "below_conduction_band_eV": 3.51}, {"charges": "+2/+1", "above_valence_band_eV": 5.53, "below_conduction_band_eV": 2.58}, {"charges": "+1/0", "above_valence_band_eV": 6.31, "below_conduction_band_eV": 1.8}, {"charges": "0/-2", "above_valence_band_eV": 7.22, "below_conduction_band_eV": 0.89}], "formation_energy_with_fermi_level_at_valence_band_top_eV": {"+6": -10.4, "+5": -8.56, "+4": -5.55, "+3": -2.42, "+2": 2.19, "+1": 7.72, "0": 14.03, "-1": 21.49, "-2": 28.47}, "formation_energy_with_fermi_level_in_mid_gap_eV": 9.75, "growth_for_these_energies": {"favours_the_defect": "most", "chemical_potentials_from_elements_at_0_K_eV": {"W": 0.0}, "in_equilibrium_with": ["elemental W"]}, "unpaired_electrons": {"+6": 0, "+5": 1, "+4": 2, "+3": 3, "+2": 2, "+1": 1, "0": 0, "-2": 0}, "capture_of_a_carrier": {"charge_before": 2, "captures": "hole", "zero_phonon_line_eV": 4.6, "relaxation_energy_eV": 2.92, "mean_phonon_energy_meV": null, "huang_rhys_factor": null, "classical_barrier_to_nonradiative_capture_eV": null, "emission_peak_if_radiative_eV": 1.69, "emission_width_at_300_K_eV": null}}, "bader_charges": {"method": "Bader's partition of r²SCAN's density in our DFT code, on VASP's structures and spins, in units of e. They are usually much smaller than formal charges.", "by_the_cell's_charge": {"+6": {"guest": 3.26, "nearest_neighbours": [{"element": "O", "count": 6, "mean_charge": -1.43, "in_the_perfect_crystal": -1.73}]}, "+5": {"guest": 2.9, "nearest_neighbours": [{"element": "O", "count": 6, "mean_charge": -1.5, "in_the_perfect_crystal": -1.73}]}, "+4": {"guest": 2.43, "nearest_neighbours": [{"element": "O", "count": 6, "mean_charge": -1.57, "in_the_perfect_crystal": -1.73}]}, "+3": {"guest": 1.96, "nearest_neighbours": [{"element": "O", "count": 6, "mean_charge": -1.62, "in_the_perfect_crystal": -1.73}]}, "+2": {"guest": 1.11, "nearest_neighbours": [{"element": "Al", "count": 2, "mean_charge": 2.55, "in_the_perfect_crystal": 2.6}, {"element": "O", "count": 6, "mean_charge": -1.63, "in_the_perfect_crystal": -1.73}]}, "+1": {"guest": 0.52, "nearest_neighbours": [{"element": "Al", "count": 2, "mean_charge": 2.53, "in_the_perfect_crystal": 2.6}, {"element": "O", "count": 6, "mean_charge": -1.66, "in_the_perfect_crystal": -1.73}]}, "0": {"guest": -0.07, "nearest_neighbours": [{"element": "Al", "count": 2, "mean_charge": 2.52, "in_the_perfect_crystal": 2.6}, {"element": "O", "count": 6, "mean_charge": -1.69, "in_the_perfect_crystal": -1.73}]}, "−2": {"guest": -1.29, "nearest_neighbours": [{"element": "Al", "count": 4, "mean_charge": 2.47, "in_the_perfect_crystal": 2.6}, {"element": "O", "count": 5, "mean_charge": -1.68, "in_the_perfect_crystal": -1.73}]}}}, "second_code": {"method": "Our DFT code repeated the stable states in r²SCAN as single points on VASP's structures and spins, with its own PAW files and its own energies of the elements. It then searched each for a lower electronic state, with the spin free and the atoms held. The structures, the band edges, any change in a larger supercell and any hydrogen-like estimate are taken from the first calculation, so those aren't checked.", "levels_above_valence_band": {"(+6/+5)": {"VASP_eV": 1.83, "dft_eV": 1.99, "difference_as_percent_of_the_gap": 2.0}, "(+5/+4)": {"VASP_eV": 3.01, "dft_eV": 3.08, "difference_as_percent_of_the_gap": 0.8}, "(+4/+3)": {"VASP_eV": 3.13, "dft_eV": 3.25, "difference_as_percent_of_the_gap": 1.4}, "(+3/+2)": {"VASP_eV": 4.6, "dft_eV": 4.67, "difference_as_percent_of_the_gap": 0.8}, "(+2/+1)": {"VASP_eV": 5.53, "dft_eV": 5.59, "difference_as_percent_of_the_gap": 0.8}, "(+1/0)": {"VASP_eV": 6.31, "dft_eV": 6.33, "difference_as_percent_of_the_gap": 0.3}, "(0/−2)": {"VASP_eV": 7.22, "dft_eV": 7.19, "difference_as_percent_of_the_gap": -0.4}}, "formation_energy_from_the_elements_in_mid_gap": {"VASP_eV": 9.96, "dft_eV": 9.75, "difference_as_percent": -2.1}, "search_by_charge": {"+6": "It found no state more than 0.05 eV lower.", "+5": "It found no state more than 0.05 eV lower.", "+4": "It found no state more than 0.05 eV lower.", "+3": "It found no state more than 0.05 eV lower.", "+2": "It found no state more than 0.05 eV lower.", "+1": "It found no state more than 0.05 eV lower.", "0": "It found no state more than 0.05 eV lower.", "−2": "It found no state more than 0.05 eV lower."}}, "g0w0": {"method": "Our DFT code ran G₀W₀ from r²SCAN, without spin–orbit coupling, on the host's own cell, with a k-mesh of 3×3×3, and on the defect's closed shells, with the supercell's 80 sites and one k-point. A closed shell's quasiparticle gives the level with the atoms held, and our own code corrects that for the cell's size, taking its charge as a point. VASP's energy of the relaxation that follows is added where an electron leaves, and subtracted where one arrives. A level that takes several electrons at once is the mean of its steps. These levels weren't converged in the cell's size or checked against measurements, and a d or f level can depend strongly on the functional from which G₀W₀ starts.", "host's_gap_eV": 9.68, "levels": {"(+6/+5)": {"r²SCAN's_level_as_percent_of_HSE06's_gap": 23, "G₀W₀'s_level_above_its_valence_band_eV": 2.35, "as_percent_of_its_gap": 24, "steps": [{"from_charge": 6, "to_charge": 5, "G₀W₀'s_level_with_the_atoms_held_eV": 3.27, "r²SCAN's_relaxation_energy_eV": 1.2, "change_in_a_larger_supercell_eV": 0.27}]}, "(+1/0)": {"r²SCAN's_level_as_percent_of_HSE06's_gap": 78, "G₀W₀'s_level_above_its_valence_band_eV": 7.04, "as_percent_of_its_gap": 73, "steps": [{"from_charge": 0, "to_charge": 1, "G₀W₀'s_level_with_the_atoms_held_eV": 6.01, "r²SCAN's_relaxation_energy_eV": 1.08, "change_in_a_larger_supercell_eV": -0.05}]}, "(0/−2)": {"r²SCAN's_level_as_percent_of_HSE06's_gap": 89, "G₀W₀'s_level_above_its_valence_band_eV": 8.12, "as_percent_of_its_gap": 84, "steps": [{"from_charge": 0, "to_charge": -1, "G₀W₀'s_level_with_the_atoms_held_eV": 10.29, "r²SCAN's_relaxation_energy_eV": 1.7, "change_in_a_larger_supercell_eV": -0.05}, {"from_charge": -2, "to_charge": -1, "G₀W₀'s_level_with_the_atoms_held_eV": 6.66, "r²SCAN's_relaxation_energy_eV": 1.07, "change_in_a_larger_supercell_eV": -0.02}]}}}}, "HSE06": {"method": {"name": "HSE06 supercell at one k-point, with the atoms relaxed from where r²SCAN left them after a search in PBEsol, and from the structures that were supplied afterwards, and corrected for its size, with r²SCAN's changes of energy in a larger supercell of 190 atoms", "program": "Our DFT code, after the semilocal runs in VASP 6.6.1, with our own scripts for the search, the relaxations and the size correction", "known_error": "As it's run here, against 9 measured levels of interstitials (all in Si or Ge), this method was 0.13 eV off on average, or 12% of the gap (28% at worst), where guessing mid-gap is 26% off. Any that it didn't find in the gap (2) count as at its edge. That missed our pass mark, since it lacked over a fifth of the levels. It gave no value for 1 more. As it's run here, against 33 measured levels of 4d and 5d metals on a site (21 in Si or Ge), this method was 0.12 eV off on average, or 10% of the gap (32% at worst), and mostly too high, where guessing mid-gap is 26% off. Any that it didn't find in the gap (6) count as at its edge. That passed our mark. The tests of the method as it's run here weren't blind: the calculation, and our rules for which values count, were refined after results on those cases had been seen, though nothing was fitted to them."}, "values": {"host_band_gap_eV": 8.12, "stable_charges": [6, 5, 4, 3, 2, 1, 0, -2], "transition_levels": [{"charges": "+6/+5", "above_valence_band_eV": 1.83, "below_conduction_band_eV": 6.29}, {"charges": "+5/+4", "above_valence_band_eV": 2.81, "below_conduction_band_eV": 5.31}, {"charges": "+4/+3", "above_valence_band_eV": 3.09, "below_conduction_band_eV": 5.03}, {"charges": "+3/+2", "above_valence_band_eV": 4.63, "below_conduction_band_eV": 3.49}, {"charges": "+2/+1", "above_valence_band_eV": 5.47, "below_conduction_band_eV": 2.65}, {"charges": "+1/0", "above_valence_band_eV": 6.2, "below_conduction_band_eV": 1.92}, {"charges": "0/-2", "above_valence_band_eV": 7.1, "below_conduction_band_eV": 1.02}], "capture_of_a_carrier": {"charge_before": 2, "captures": "hole", "zero_phonon_line_eV": 4.63, "relaxation_energy_eV": 2.86, "mean_phonon_energy_meV": null, "huang_rhys_factor": null, "classical_barrier_to_nonradiative_capture_eV": null, "emission_peak_if_radiative_eV": 1.77, "emission_width_at_300_K_eV": null}}}, "DD-RSH-CAM": {"method": {"name": "DD-RSH-CAM supercell at one k-point, with the atoms relaxed from where r²SCAN left them after a search in PBEsol, and from the structures that were supplied afterwards, and corrected for its size, with r²SCAN's changes of energy in a larger supercell of 190 atoms", "program": "Our DFT code, after the semilocal runs in VASP 6.6.1, with our own scripts for the search, the relaxations and the size correction", "known_error": "As it's run here, against 9 measured levels of interstitials (all in Si or Ge), this method was 0.23 eV off on average, or 20% of the gap (54% at worst), and mostly too high, where guessing mid-gap is 26% off. Any that it didn't find in the gap (2) count as at its edge. That missed our pass mark, since it lacked over a fifth of the levels. It gave no value for 1 more. As it's run here, against 31 measured levels of 4d and 5d metals on a site (21 in Si or Ge), this method was 0.17 eV off on average, or 13% of the gap (32% at worst), and mostly too high, where guessing mid-gap is 25% off. Any that it didn't find in the gap (6) count as at its edge. That passed our mark. It gave no value for 2 more. The tests of the method as it's run here weren't blind: the calculation, and our rules for which values count, were refined after results on those cases had been seen, though nothing was fitted to them."}, "values": {"host_band_gap_eV": 9.99, "stable_charges": [6, 5, 4, 3, 2, 1, 0, -2], "transition_levels": [{"charges": "+6/+5", "above_valence_band_eV": 2.75, "below_conduction_band_eV": 7.24}, {"charges": "+5/+4", "above_valence_band_eV": 3.86, "below_conduction_band_eV": 6.13}, {"charges": "+4/+3", "above_valence_band_eV": 4.18, "below_conduction_band_eV": 5.81}, {"charges": "+3/+2", "above_valence_band_eV": 6.28, "below_conduction_band_eV": 3.71}, {"charges": "+2/+1", "above_valence_band_eV": 6.91, "below_conduction_band_eV": 3.08}, {"charges": "+1/0", "above_valence_band_eV": 7.63, "below_conduction_band_eV": 2.36}, {"charges": "0/-2", "above_valence_band_eV": 8.43, "below_conduction_band_eV": 1.56}], "capture_of_a_carrier": {"charge_before": 4, "captures": "electron", "zero_phonon_line_eV": 5.81, "relaxation_energy_eV": 1.36, "mean_phonon_energy_meV": 98, "huang_rhys_factor": 14.0, "classical_barrier_to_nonradiative_capture_eV": 3.63, "emission_peak_if_radiative_eV": 4.45, "emission_width_at_300_K_eV": 0.88}}}}, "agreement": "The functionals r²SCAN, HSE06 and DD-RSH-CAM agree that this defect can turn positive (a donor level) or negative (an acceptor level), and that it is stable at a charge of +6, +5, +4, +3, +2, +1, 0 and −2. A level counts here however deep it is, and needn't dope the crystal. Of the levels that can be compared, (+3/+2) differs most: r²SCAN, HSE06 and DD-RSH-CAM put it 57%, 57% and 63% of the way up their gaps, and differ by 6% of the gap. These results aren't independent: they share the structures that were supplied, the hybrids otherwise start from r²SCAN's structures and spins, or from each other's, and try no other charge, and r²SCAN takes HSE06's band edges.", "formation_energy_from_the_elements_in_mid_gap": {"about": "The guest comes from its element at 0 K, and any atom that it replaces returns to its own, so no compound limits their chemical potentials. The Fermi level is in the middle of HSE06's gap, and each method has its own lowest charge there. The elements have r²SCAN's structures and magnetic orders in each method, but for weak moments and moves worth under 0.05 eV, and any change that r²SCAN found in a larger supercell is added in each. Unless it's noted otherwise, the r²SCAN and rev-vdW-DF2 values are VASP's, shifted by our DFT code's difference from it on single points in r²SCAN. The HSE06 value comes from the same code and supercells as its levels, with no dispersion forces. The rev-vdW-DF2 value comes from single points in VASP on r²SCAN's structures and spins, at each charge within 0.5 eV of the lowest in r²SCAN. HSE06's and rev-vdW-DF2's formation energies haven't been checked against measurements. HSE06's value rests on elemental W, and a hybrid is poorly suited to a metal with partly filled d bands. The shift of VASP's values is 0.21 eV downwards.", "r²SCAN": {"program": "VASP, shifted towards our DFT code", "charge": 3, "energy_eV": 9.75}, "HSE06": {"program": "our DFT code", "charge": 3, "energy_eV": 9.65, "by_charge_with_fermi_level_at_valence_band_top_eV": {"+6": -10.26, "+5": -8.43, "+4": -5.62, "+3": -2.53, "+2": 2.09, "+1": 7.56, "0": 13.76, "−2": 27.95}}, "rev-vdW-DF2": {"program": "VASP, shifted towards our DFT code", "charge": 3, "energy_eV": 10.42}, "agreement": {"on_the_sign": "they agree", "spread_eV": 0.77, "spread_as_percent_of_the_mean_size": 8}}, "explaining_quantities": {"about": "These are for the first supercell, and the charges that came out stable, except those whose energy is only an estimate. Each functional relaxes from the last one's structure, and stops once it's predicted to gain under 8 meV more (16 in r²SCAN, after its first step), so distances may be a few hundredths of an Å off its own minimum, or still the last one's. One k-point can split bonds that should be equal, by as much as 6% for a soft centre in a narrow gap, and so a splitting of that size doesn't show a real distortion. A guest's move off its site may be false too. Orbitals are Kohn–Sham ones at the supercell's one k-point, which misses the band edges, and count from that functional's own valence-band top with no correction for the cell's charge, so they aren't transition levels. The nearest atoms needn't all be bonded.", "host_band_edges_on_r²SCAN's_structure_with_the_mean_potentials_aligned": {"r²SCAN": {"valence_band_top_eV": 0.0, "conduction_band_bottom_eV": 7.15}, "HSE06": {"valence_band_top_eV": -0.88, "conduction_band_bottom_eV": 7.23}}, "host_static_permittivity_in_r²SCAN_principal_values": [9.4, 9.4, 11.4], "r²SCAN": {"moments_and_shares": "within VASP's atomic spheres", "by_charge": {"+6": {"no_atom_moved_in_this_functional": true, "nearest_atoms_Å": {"O": [1.85, 1.87, 1.89, 1.9, 1.97, 1.99]}, "largest_move_of_a_host_atom_Å": 2.85, "the_cell's_moment_μB": 0, "highest_filled_orbital": {"eV": -0.28, "percent_on_the_guest": 0}, "lowest_empty_orbital": {"eV": 3.01, "percent_on_the_guest": 74}}, "+5": {"nearest_atoms_Å": {"O": [1.86, 1.91, 1.96, 1.99, 2.02, 2.03]}, "largest_move_of_a_host_atom_Å": 2.83, "the_cell's_moment_μB": 1, "moment_on_the_guest_μB": 0.86, "highest_filled_orbital": {"eV": 2.76, "percent_on_the_guest": 76}, "lowest_empty_orbital": {"eV": 3.56, "percent_on_the_guest": 77}}, "+4": {"nearest_atoms_Å": {"O": [1.91, 1.96, 2.03, 2.05, 2.07, 2.15]}, "largest_move_of_a_host_atom_Å": 2.82, "the_cell's_moment_μB": 2, "moment_on_the_guest_μB": 1.69, "highest_filled_orbital": {"eV": 2.6, "percent_on_the_guest": 79}, "lowest_empty_orbital": {"eV": 3.57, "percent_on_the_guest": 80}}, "+3": {"nearest_atoms_Å": {"O": [2.01, 2.04, 2.07, 2.08, 2.1, 2.15]}, "largest_move_of_a_host_atom_Å": 2.82, "the_cell's_moment_μB": 3, "moment_on_the_guest_μB": 2.51, "highest_filled_orbital": {"eV": 3.54, "percent_on_the_guest": 82}, "lowest_empty_orbital": {"eV": 5.84, "percent_on_the_guest": 86}}, "+2": {"nearest_atoms_Å": {"O": [2.08, 2.09, 2.09, 2.09, 2.1, 2.1], "Al": [2.28, 2.31]}, "largest_move_of_a_host_atom_Å": 0.37, "the_cell's_moment_μB": 2, "moment_on_the_guest_μB": 1.66, "highest_filled_orbital": {"eV": 3.15, "percent_on_the_guest": 80}, "lowest_empty_orbital": {"eV": 5.3, "percent_on_the_guest": 85}}, "+1": {"nearest_atoms_Å": {"O": [2.13, 2.14, 2.14, 2.15, 2.16, 2.16], "Al": [2.26, 2.27]}, "largest_move_of_a_host_atom_Å": 0.34, "the_cell's_moment_μB": 1, "moment_on_the_guest_μB": 0.82, "highest_filled_orbital": {"eV": 5.05, "percent_on_the_guest": 84}, "lowest_empty_orbital": {"eV": 5.8, "percent_on_the_guest": 85}}, "0": {"nearest_atoms_Å": {"O": [2.19, 2.19, 2.19, 2.19, 2.19, 2.19], "Al": [2.24, 2.25]}, "largest_move_of_a_host_atom_Å": 0.32, "the_cell's_moment_μB": 0, "highest_filled_orbital": {"eV": 5.49, "percent_on_the_guest": 84}, "lowest_empty_orbital": {"eV": 7.79, "percent_on_the_guest": 12}}, "-2": {"nearest_atoms_Å": {"O": [2.18, 2.18, 2.2, 2.21, 2.25], "Al": [2.28, 2.28, 2.49, 2.53]}, "largest_move_of_a_host_atom_Å": 1.43, "the_cell's_moment_μB": 0, "highest_filled_orbital": {"eV": 5.28, "percent_on_the_guest": 81}, "lowest_empty_orbital": {"eV": 7.93, "percent_on_the_guest": 18}}}}, "HSE06": {"moments_and_shares": "Hirshfeld's and Voronoi's, in our DFT code", "by_charge": {"+6": {"nearest_atoms_Å": {"O": [1.84, 1.86, 1.88, 1.89, 1.97, 1.98]}, "largest_move_of_a_host_atom_Å": 2.85, "the_cell's_moment_μB": 0, "highest_filled_orbital": {"eV": -0.3, "percent_on_the_guest": 0}, "lowest_empty_orbital": {"eV": 4.37, "percent_on_the_guest": 57}}, "+5": {"nearest_atoms_Å": {"O": [1.85, 1.91, 1.95, 1.98, 2.01, 2.01]}, "largest_move_of_a_host_atom_Å": 2.84, "the_cell's_moment_μB": 1, "moment_on_the_guest_μB": 0.75, "highest_filled_orbital": {"eV": 2.81, "percent_on_the_guest": 59}, "lowest_empty_orbital": {"eV": 4.95, "percent_on_the_guest": 59}}, "+4": {"nearest_atoms_Å": {"O": [1.9, 1.95, 2.01, 2.03, 2.06, 2.13]}, "largest_move_of_a_host_atom_Å": 2.82, "the_cell's_moment_μB": 2, "moment_on_the_guest_μB": 1.48, "highest_filled_orbital": {"eV": 2.82, "percent_on_the_guest": 61}, "lowest_empty_orbital": {"eV": 5.09, "percent_on_the_guest": 61}}, "+3": {"nearest_atoms_Å": {"O": [2.01, 2.03, 2.05, 2.07, 2.08, 2.13]}, "largest_move_of_a_host_atom_Å": 2.82, "the_cell's_moment_μB": 3, "moment_on_the_guest_μB": 2.21, "highest_filled_orbital": {"eV": 3.78, "percent_on_the_guest": 64}, "lowest_empty_orbital": {"eV": 7.27, "percent_on_the_guest": 60}}, "+2": {"nearest_atoms_Å": {"O": [2.07, 2.08, 2.08, 2.08, 2.08, 2.08], "Al": [2.3, 2.32]}, "largest_move_of_a_host_atom_Å": 0.39, "the_cell's_moment_μB": 2, "moment_on_the_guest_μB": 1.41, "highest_filled_orbital": {"eV": 3.49, "percent_on_the_guest": 61}, "lowest_empty_orbital": {"eV": 6.79, "percent_on_the_guest": 59}}, "+1": {"nearest_atoms_Å": {"O": [2.12, 2.12, 2.13, 2.13, 2.15, 2.15], "Al": [2.27, 2.28]}, "largest_move_of_a_host_atom_Å": 0.35, "the_cell's_moment_μB": 1, "moment_on_the_guest_μB": 0.7, "highest_filled_orbital": {"eV": 5.31, "percent_on_the_guest": 60}, "lowest_empty_orbital": {"eV": 7.2, "percent_on_the_guest": 58}}, "0": {"nearest_atoms_Å": {"O": [2.18, 2.18, 2.18, 2.18, 2.19, 2.19], "Al": [2.23, 2.25]}, "largest_move_of_a_host_atom_Å": 0.32, "the_cell's_moment_μB": 0, "highest_filled_orbital": {"eV": 5.74, "percent_on_the_guest": 59}, "lowest_empty_orbital": {"eV": 8.83, "percent_on_the_guest": 5}}, "-2": {"nearest_atoms_Å": {"O": [2.17, 2.18, 2.19, 2.2, 2.23], "Al": [2.27, 2.29, 2.5, 2.55]}, "largest_move_of_a_host_atom_Å": 1.44, "the_cell's_moment_μB": 0, "highest_filled_orbital": {"eV": 5.52, "percent_on_the_guest": 56}, "lowest_empty_orbital": {"eV": 8.95, "percent_on_the_guest": 7}}}}, "DD-RSH-CAM": {"moments_and_shares": "Hirshfeld's and Voronoi's, in our DFT code", "by_charge": {"+6": {"nearest_atoms_Å": {"O": [1.83, 1.86, 1.87, 1.88, 1.96, 1.97]}, "largest_move_of_a_host_atom_Å": 2.85, "the_cell's_moment_μB": 0, "highest_filled_orbital": {"eV": -0.33, "percent_on_the_guest": 0}, "lowest_empty_orbital": {"eV": 6.37, "percent_on_the_guest": 58}}, "+5": {"nearest_atoms_Å": {"O": [1.84, 1.9, 1.95, 1.99, 2.02, 2.02]}, "largest_move_of_a_host_atom_Å": 2.84, "the_cell's_moment_μB": 1, "moment_on_the_guest_μB": 0.77, "highest_filled_orbital": {"eV": 2.62, "percent_on_the_guest": 59}, "lowest_empty_orbital": {"eV": 6.9, "percent_on_the_guest": 60}}, "+4": {"nearest_atoms_Å": {"O": [1.9, 1.95, 2.01, 2.03, 2.06, 2.12]}, "largest_move_of_a_host_atom_Å": 2.82, "the_cell's_moment_μB": 2, "moment_on_the_guest_μB": 1.52, "highest_filled_orbital": {"eV": 2.83, "percent_on_the_guest": 62}, "lowest_empty_orbital": {"eV": 7.19, "percent_on_the_guest": 62}}, "+3": {"nearest_atoms_Å": {"O": [2.01, 2.04, 2.05, 2.07, 2.08, 2.13]}, "largest_move_of_a_host_atom_Å": 2.82, "the_cell's_moment_μB": 3, "moment_on_the_guest_μB": 2.27, "highest_filled_orbital": {"eV": 3.86, "percent_on_the_guest": 65}, "lowest_empty_orbital": {"eV": 9.6, "percent_on_the_guest": 59}}, "+2": {"nearest_atoms_Å": {"O": [2.07, 2.07, 2.07, 2.07, 2.08, 2.08], "Al": [2.31, 2.32]}, "largest_move_of_a_host_atom_Å": 0.39, "the_cell's_moment_μB": 2, "moment_on_the_guest_μB": 1.45, "highest_filled_orbital": {"eV": 3.75, "percent_on_the_guest": 46}, "lowest_empty_orbital": {"eV": 9.14, "percent_on_the_guest": 58}}, "+1": {"nearest_atoms_Å": {"O": [2.12, 2.12, 2.13, 2.13, 2.15, 2.15], "Al": [2.27, 2.28]}, "largest_move_of_a_host_atom_Å": 0.35, "the_cell's_moment_μB": 1, "moment_on_the_guest_μB": 0.72, "highest_filled_orbital": {"eV": 5.79, "percent_on_the_guest": 61}, "lowest_empty_orbital": {"eV": 9.5, "percent_on_the_guest": 57}}, "0": {"nearest_atoms_Å": {"O": [2.18, 2.18, 2.18, 2.18, 2.19, 2.19], "Al": [2.25, 2.25]}, "largest_move_of_a_host_atom_Å": 0.32, "the_cell's_moment_μB": 0, "highest_filled_orbital": {"eV": 6.22, "percent_on_the_guest": 60}, "lowest_empty_orbital": {"eV": 10.79, "percent_on_the_guest": 4}}, "-2": {"nearest_atoms_Å": {"O": [2.18, 2.18, 2.19, 2.2, 2.22], "Al": [2.29, 2.29, 2.51, 2.55]}, "largest_move_of_a_host_atom_Å": 1.45, "the_cell's_moment_μB": 0, "highest_filled_orbital": {"eV": 5.96, "percent_on_the_guest": 57}, "lowest_empty_orbital": {"eV": 10.86, "percent_on_the_guest": 8}}}}}, "structure": {"host": {"relaxed_in": "r²SCAN", "relaxed_by": "our DFT code", "cell": {"a": 4.759, "c": 12.996}, "sites": [["Al", "12c", 0, 0, 0.1481], ["O", "18e", 0.3064, 0, 0.25]], "starting_structure": "a measured one from the Crystallography Open Database"}, "defect_in_r²SCAN": {"supercell_vectors_Å": [[-4.759, -8.244, 0.0], [-9.519, 0.0, 0.0], [-4.759, -2.748, -8.664]], "the_16_nearest_atoms_from_the_guest_by_charge_Å": {"+6": [["O", 0.71, 1.35, -1.05], ["O", 0.73, -1.38, -1.03], ["O", 1.59, -0.14, 1.01], ["O", -0.81, 1.39, 1.02], ["O", -1.67, -0.12, -1.05], ["O", -0.95, -1.34, 1.12], ["Al", 2.46, -1.49, -0.26], ["Al", -2.52, -1.42, 0.13], ["Al", -0.03, 2.9, -0.27], ["Al", 2.35, 1.37, 1.74], ["O", 1.4, 2.74, 1.04], ["O", 1.62, -2.68, 1.1], ["Al", 2.33, 1.32, -2.0], ["O", -1.67, -2.71, -1.12], ["Al", -0.03, -2.77, 1.93], ["Al", -2.38, 1.42, -1.96]], "+5": [["O", 0.7, 1.37, -1.05], ["O", 0.78, -1.4, -1.03], ["O", 1.66, -0.17, 1.03], ["O", -0.96, -1.31, 1.15], ["O", -0.82, 1.52, 1.06], ["O", -1.74, -0.08, -1.05], ["Al", 2.44, -1.45, -0.24], ["Al", -2.52, -1.38, 0.14], ["Al", -0.05, 2.89, -0.24], ["Al", 2.32, 1.36, 1.73], ["O", 1.41, 2.77, 1.06], ["Al", 2.31, 1.34, -1.98], ["O", 1.62, -2.68, 1.14], ["O", -1.68, -2.69, -1.11], ["Al", -0.04, -2.75, 1.94], ["Al", 0.04, -2.79, -1.94]], "+4": [["O", -0.81, 1.52, 0.82], ["O", 1.76, -0.25, 0.83], ["O", -1.46, -0.15, -1.4], ["O", 0.73, 1.26, -1.43], ["O", -0.84, -1.68, 0.88], ["O", 0.75, -1.52, -1.31], ["Al", 0.01, 2.76, -0.54], ["Al", 0.0, -0.04, -2.81], ["Al", 0.01, -2.9, -0.25], ["Al", -2.49, -1.48, -0.54], ["Al", 2.53, -1.47, -0.54], ["O", 1.44, 2.62, 0.8], ["O", -3.05, -0.23, 0.79], ["Al", -2.42, 1.29, 1.69], ["Al", 2.42, 1.32, 1.68], ["O", 1.54, -2.8, 0.8]], "+3": [["O", -0.81, 1.62, 0.87], ["O", 1.82, -0.22, 0.9], ["O", 0.72, 1.32, -1.42], ["O", -0.85, -1.66, 0.92], ["O", -1.55, -0.09, -1.42], ["O", 0.76, -1.53, -1.31], ["Al", -0.03, 0.0, -2.73], ["Al", -0.01, 2.76, -0.48], ["Al", 0.0, -2.85, -0.22], ["Al", -2.49, -1.41, -0.52], ["Al", 2.5, -1.41, -0.48], ["O", 1.45, 2.67, 0.84], ["O", -3.06, -0.18, 0.83], ["Al", -2.39, 1.34, 1.7], ["Al", 2.4, 1.34, 1.7], ["O", 1.53, -2.77, 0.84]], "+2": [["O", -0.83, 1.58, -1.08], ["O", -0.96, -1.52, -1.07], ["O", 1.79, -0.08, -1.08], ["O", 0.96, 1.5, 1.1], ["O", -1.77, 0.07, 1.12], ["O", 0.82, -1.58, 1.11], ["Al", 0.0, 0.0, -2.28], ["Al", -0.01, -0.02, 2.31], ["Al", -0.02, 2.86, 0.26], ["Al", -2.49, 1.41, -0.23], ["Al", 2.47, 1.45, -0.23], ["Al", -2.47, -1.46, 0.26], ["Al", 2.49, -1.42, 0.26], ["Al", 0.02, -2.87, -0.23], ["O", -3.09, -0.13, -1.07], ["O", 1.44, 2.74, -1.08]], "+1": [["O", -0.99, -1.54, -1.09], ["O", 0.99, 1.55, 1.1], ["O", 1.83, -0.08, -1.12], ["O", -1.82, 0.08, 1.13], ["O", 0.83, -1.64, 1.13], ["O", -0.83, 1.64, -1.13], ["Al", 0.0, 0.04, -2.26], ["Al", 0.0, -0.04, 2.27], ["Al", 2.45, -1.39, 0.25], ["Al", -2.45, 1.39, -0.25], ["Al", -2.44, -1.44, 0.25], ["Al", 2.44, 1.45, -0.25], ["Al", 0.01, -2.84, -0.22], ["Al", -0.01, 2.85, 0.23], ["O", 1.64, -2.62, -1.09], ["O", -1.65, 2.63, 1.09]], "0": [["O", 1.88, -0.11, -1.12], ["O", 0.86, -1.67, 1.13], ["O", 1.02, 1.57, 1.14], ["O", -1.88, 0.11, 1.12], ["O", -1.02, -1.56, -1.15], ["O", -0.86, 1.66, -1.15], ["Al", 0.0, 0.01, 2.24], ["Al", -0.02, 0.0, -2.25], ["Al", -0.02, 2.79, 0.24], ["Al", 2.41, 1.41, -0.24], ["Al", 0.02, -2.79, -0.25], ["Al", -2.41, -1.41, 0.24], ["Al", 2.44, -1.38, 0.24], ["Al", -2.44, 1.38, -0.25], ["O", 1.45, 2.75, -1.1], ["O", -1.45, -2.75, 1.09]], "-2": [["O", -0.59, 1.69, -1.24], ["O", 1.19, 1.54, 0.98], ["O", -0.6, -1.58, -1.41], ["O", 1.0, -1.66, 1.05], ["O", 1.94, -0.11, -1.14], ["Al", -0.07, -0.16, 2.27], ["Al", 0.12, 0.02, -2.28], ["Al", -2.08, -1.22, 0.64], ["Al", -2.17, 1.25, -0.34], ["Al", 0.17, -2.79, -0.3], ["Al", 0.13, 2.81, 0.19], ["Al", 2.59, 1.43, -0.29], ["O", -1.85, -0.55, 2.26], ["Al", 2.62, -1.41, 0.2], ["O", -1.48, 2.7, 1.06], ["O", -3.03, -0.06, -1.26]]}}}, "notes": {"on all the methods": ["Charges from +6 to −2 were calculated, in a supercell of 80 atoms whose images lie 9.5 Å apart. There, at one mean-value k-point, away from Γ, VASP relaxed 152 defect structures with PBEsol, and then, with r²SCAN, the best at each charge that the defect held. A relaxation stops, often at its first step in the second functional, once it is predicted to gain under 4 meV more in the first or 8 meV in the second (16 after its first step), and that gain is counted. One that runs out of steps may have up to 50 meV left. The size correction (after Kumagai and Oba) uses a static permittivity of 9.4 to 11.4 by axis. Of the structures in PBEsol, 100 began from random places, at charges of +6, +5, +4, +3, +2, +1, 0, −1 and −2. Where PBEsol left other forms near the best there, the lowest few were relaxed in r²SCAN too. Last, nine in PBEsol began from the best structure of a nearby charge. That stage, with its finds carried to nearby charges, lowered the first supercell's own state by 4.31 eV at +6, 3.02 eV at +5, 2.37 eV at +4 and 1.50 eV at +3. Since the first supercell's size can decide between close structures, two more of them, at charges of +6 and +5, were relaxed in r²SCAN in a larger one too. For the charge +5 such a structure lies 0.22 eV (3% of HSE06's gap) below the earlier choice there, and 0.04 eV above it in the first supercell. It takes that one's place in both cells. Unless it was supplied later, a structure that was replaced didn't go on to the hybrids, in which it could be the lower. After all that, two more structures were supplied, since other runs of ours suggested a lower state or a further stable charge. At +6 and +5 there were two that we had reached by relaxations, at this charge or others, from a structure that a separate search of ours by DFT had found for the same defect in another supercell. Each was relaxed in r²SCAN in the first supercell and, if it was sound there, in the larger one, which decides. That lowered r²SCAN's own state by 1.63 eV at +6 and 1.04 eV at +5. Each form that we had reached so was also tried in PBEsol at any nearby charge where it seemed promising, and only the best were supplied.", "But for what was supplied, only its likeliest places and some random ones were calculated, so a lower one may have been missed.", "A guest that takes a host atom's site, and leaves that atom between the others, can count as this defect too, but the search often misses such forms. The values aren't compared with those of the two as separate defects, which may cost less.", "At a charge of +6, +5, +4 and +3 it has in effect taken one Al's site in the first supercell, so the atom without a site is the host's.", "Only the nearest neighbours are listed, so longer bonds may be left out.", "Every value leaves out spin–orbit coupling, which in r²SCAN hardly changes the host's gap. It is strong in the 5d shell of W, so any level or spin that involves that shell is less sure.", "The host was relaxed with its symmetry kept. On a coarser k-mesh that both codes took, VASP's gap with the supercell's PAW files differs from our DFT code's in HSE06 by −0.025 eV (−0.3%), and in DD-RSH-CAM by −0.117 eV (−1.2%). The conduction-band bottom is set by our DFT code's gap, so depths below it from VASP's cells would change by as much against VASP's own.", "DD-RSH-CAM's share of exact exchange comes from the electronic permittivity in r²SCAN, and wasn't made self-consistent. Fitted to the screening in the random-phase approximation on r²SCAN's bands, its inverse range is 1.56 Å⁻¹.", "The search can still miss a lower structure. In 91 settled defects of a random sample, twelve further random starting structures at each charge that they held lowered the least energy at some Fermi level by over 0.1 eV in 11, in r²SCAN's first supercell. The median of those falls was 0.4 eV (17% of the gap), and the largest 1.9 eV. Counting unstable charges too, 27 of 424 states fell by over 0.1 eV. This record's values include no such further random structures.", "To scale any error here, 0.1 eV is 1.2% of this crystal's gap in HSE06. The tests and other runs of ours that the methods' notes cite mostly used earlier builds of the programs."], "on r²SCAN": ["Aligned by the mean electrostatic potential, HSE06's valence-band top lies 0.88 eV below r²SCAN's, and its conduction-band bottom 0.07 eV above r²SCAN's, whose gap is 7.15 eV with the supercell's settings. Unless it is said below, a deep level stays put while those edges move, so its depth changes by that edge's shift.", "With r²SCAN, VASP also relaxed the states that are stable or nearly so in a larger supercell, of 190 atoms whose images lie 12.7 Å apart, and corrected them likewise. That changed their energies by −0.29 eV at +6, −0.02 eV at +5, −0.18 eV at +4, −0.07 eV at +3, −0.17 eV at +2, −0.14 eV at +1, −0.19 eV at 0, −0.25 eV at −1 and −0.26 eV at −2. The results include those changes, while the structures and the relaxation that follows a capture are the first cell's. Any other charge takes the change of the nearest one that was repeated, or of that one's earlier structure where the larger cell chose another. Counting from the valence-band top, and with the structures that the larger cell chose, the first cell alone gave (+6/+5) at 1.56 eV; (+5/+3) at 3.10 eV; (+3/+2) at 4.70 eV; (+2/+1) at 5.51 eV; (+1/0) at 6.36 eV; (0/−2) at 7.26 eV. A still larger cell might move (+6/+5), (+5/+4), (+4/+3) and (+3/+2) by up to as much again, either way.", "The level (0/−2) takes more than one electron at once (negative U), and there the charge −1 lies 0.24 eV higher.", "At a charge of +4, with two unpaired electrons and 89% of the atoms' spin on one W, it has 6 O at 1.91 to 2.15 Å, and one Al atom has moved 2.8 Å away from it. At a charge of +3, with three unpaired electrons and 90% of the atoms' spin on one W, it has 6 O at 2.01 to 2.15 Å, and one Al atom has moved 2.8 Å away from it. At a charge of +5, with one unpaired electron and 85% of the atoms' spin on one W, it has 6 O at 1.86 to 2.03 Å, and one Al atom has moved 2.8 Å away from it. At a charge of +2, with two unpaired electrons and 88% of the atoms' spin on one W, it has 6 O at 2.09 Å and 2 Al at 2.28 to 2.31 Å. At a charge of +6, it has 6 O at 1.85 to 1.99 Å, and one Al atom has moved 2.8 Å away from it.", "At a charge of +2 the defect can capture a hole from the valence-band top, which frees 4.60 eV. The atoms then rearrange, by 28.9 amu^½ Å in mass-weighted distance, and give 2.92 eV to phonons, so the emission peaks at 1.69 eV. Of that relaxation, 0.75 eV is the correction for the cell's size, mostly for the ions' polarisation beyond it. The motion and its forces are only those within the cell. An atom moves by 1.5 Å or more, even to the nearest copy of the final structure. Any error in HSE06's gap passes into these energies. So this capture's relaxation probably includes a step from one well to another, which one pair of parabolas doesn't describe, and no phonon energy, Huang–Rhys factor, barrier or width is given. This isn't the light of a transition within W's own d or f shells, which wasn't calculated. The hole is taken from its band's edge, though by this method it first traps itself in this crystal, by 0.80 eV, which would lower the zero-phonon line by as much. In our tests of an earlier version of this method in GaN, emission peaks were 0.15 to 0.9 eV too low, or 4 to 26% of its gap. The guest has a host atom's site at a charge of +3 but not at +2, so the zero-phonon line and any relaxation energy include that rearrangement, which a capture may not bring about.", "Where W has a partly filled d or f shell, its levels are less sure, since r²SCAN misplaces such a shell. At a charge of +6 the correction for the cell's size is 7.9 eV. It takes the charge as a point, and hasn't been tested here at so high a charge, so what rests on that state is less sure than usual.", "With the Fermi level less than 1.73 eV above the valence-band top its energy is below zero, so it would form until it had pushed the Fermi level back.", "The size correction reaches 7.9 eV in the first supercell, so the energy at a charge of +6, +5, +4 and +3 is less sure. The charge +4 is stable by only 0.06 eV, which is within this method's error, so it may not be stable at all. Its structure at a charge of +1, 0 and −2 isn't described here, and may differ by bonds that are broken or made. HSE06 often makes so wide a gap too narrow, by a few tenths of an eV or, in the widest, by over 2 eV, so levels may lie further from one edge or both than is given, and one just inside the true gap may be missed. The edges' error also passes into the formation energies of charged states, and of those with a shallow or localised carrier.", "The chemical potentials rest on energies at 0 K in r²SCAN, by our DFT code, of the elements, the host and any competing phases, each relaxed within its symmetry and searched for lower magnetic states in small cells. Those phases were picked from lists of known and predicted crystals by earlier calculations and learned potentials' estimates, so one may have been missed. Unmeasured cells that seem to be only the host with a little of the guest weren't counted."], "on HSE06": ["Our DFT code then relaxed the perfect cell and eleven of the defect's structures in HSE06, on the same lattice. The perfect cell's atoms hardly moved. The valence-band top and the gap of 8.12 eV are HSE06's by our DFT code for the crystal's own cell, whose atoms were relaxed likewise, but on a k-mesh and with its symmetry kept. That widened the gap by 0.01 eV.", "At each structure's end our DFT code searched for a lower electronic state, with the net spin free. The atoms were held in that search, so it can miss a state that is lower only once they have moved. For the states that count it found none more than 0.03 eV lower.", "Last, this hybrid relaxed the defect straight from each supplied structure. At +6 and +5 that gave the state that counts, whose gain on relaxing is from there.", "With r²SCAN, VASP also relaxed the states that are stable or nearly so in a larger supercell, of 190 atoms whose images lie 12.7 Å apart, and corrected them likewise. That changed their energies by −0.29 eV at +6, −0.02 eV at +5, −0.18 eV at +4, −0.07 eV at +3, −0.17 eV at +2, −0.14 eV at +1, −0.19 eV at 0, −0.25 eV at −1 and −0.26 eV at −2. HSE06 wasn't run in that cell, and its energies at those charges are given the same changes. A still larger cell might move a level by up to as much again, either way. Any other charge takes the change of the nearest one that was repeated, or of that one's earlier structure where the larger cell chose another.", "As the Fermi level rises through the gap, the defect's charge goes from +6 to +5, then +4, then +3, then +2, then +1, then 0, then −2. (+6/+5) lies 1.83 eV above the valence-band top and 6.29 eV below the conduction-band bottom. (+5/+4) lies 2.81 eV above the valence-band top and 5.31 eV below the conduction-band bottom. (+4/+3) lies 3.09 eV above the valence-band top and 5.03 eV below the conduction-band bottom. (+3/+2) lies 4.63 eV above the valence-band top and 3.49 eV below the conduction-band bottom. (+2/+1) lies 5.47 eV above the valence-band top and 2.65 eV below the conduction-band bottom. (+1/0) lies 6.20 eV above the valence-band top and 1.92 eV below the conduction-band bottom. (0/−2) lies 7.10 eV above the valence-band top and 1.02 eV below the conduction-band bottom. It takes more than one electron at once (negative U), and there the charge −1 lies 0.27 eV higher.", "Counting from the valence-band top, the study from r²SCAN's energies, in HSE06's gap of 8.11 eV on r²SCAN's structure, has (+6/+5) at 1.83 eV; (+5/+4) at 3.01 eV; (+4/+3) at 3.13 eV; (+3/+2) at 4.60 eV; (+2/+1) at 5.53 eV; (+1/0) at 6.31 eV; (0/−2) at 7.22 eV.", "At a charge of +4, with two unpaired electrons and 74% of the atoms' spin on one W, it has 6 O at 1.90 to 2.13 Å, and one Al atom has moved 2.8 Å away from it. At a charge of +5, with one unpaired electron and 74% of the atoms' spin on one W, it has 6 O at 1.85 to 2.01 Å, and one Al atom has moved 2.8 Å away from it. At a charge of +3, with three unpaired electrons and 74% of the atoms' spin on one W, it has 6 O at 2.01 to 2.13 Å, and one Al atom has moved 2.8 Å away from it. At a charge of +6, it has 6 O at 1.84 to 1.98 Å, and one Al atom has moved 2.9 Å away from it. At a charge of +2, with two unpaired electrons and 71% of the atoms' spin on one W, it has 6 O at 2.08 Å and 2 Al at 2.31 Å.", "The defect's own relaxation in HSE06 gained 0.02 eV at +6, 0.01 eV at +5, 0.02 eV at +4, 0.02 eV at +3, 0.03 eV at +2, 0.03 eV at +1, 0.01 eV at 0, 0.01 eV at −1 and 0.02 eV at −2.", "At a charge of +2 the defect can capture a hole from the valence-band top, which frees 4.63 eV. The atoms then rearrange, by 29.1 amu^½ Å in mass-weighted distance, and give 2.86 eV to phonons, so the emission peaks at 1.77 eV. Of that relaxation, 0.72 eV is the correction for the cell's size, mostly for the ions' polarisation beyond it. The motion and its forces are only those within the cell. An atom moves by 1.5 Å or more, even to the nearest copy of the final structure. Any error in HSE06's gap passes into these energies. So this capture's relaxation probably includes a step from one well to another, which one pair of parabolas doesn't describe, and no phonon energy, Huang–Rhys factor, barrier or width is given. This isn't the light of a transition within W's own d or f shells, which wasn't calculated. This hybrid's light, as it's calculated here, wasn't checked against measurement. The guest has a host atom's site at a charge of +3 but not at +2, so the zero-phonon line and any relaxation energy include that rearrangement, which a capture may not bring about.", "Where W has a partly filled d or f shell, its levels are less sure, since its starting structures and spins come mostly from semilocal functionals, and a hybrid too can misplace such a shell. At a charge of +6 the correction for the cell's size is 6.3 eV. It takes the charge as a point, and hasn't been tested here at so high a charge, so what rests on that state is less sure than usual.", "HSE06 often makes so wide a gap too narrow, by a few tenths of an eV or, in the widest, by over 2 eV, so levels may lie further from one edge or both than is given, and one just inside the true gap may be missed."], "on DD-RSH-CAM": ["Our DFT code then relaxed the perfect cell and eleven of the defect's structures in DD-RSH-CAM, on the same lattice. The perfect cell's atoms hardly moved. The valence-band top and the gap of 9.99 eV are DD-RSH-CAM's by our DFT code for the crystal's own cell, whose atoms were relaxed likewise, but on a k-mesh and with its symmetry kept. That widened the gap by 0.01 eV. DD-RSH-CAM's share of exact exchange falls from 100% at short range to 32% at long range, which is the inverse of the crystal's electronic permittivity, and is half way between at 0.3 Å.", "At each structure's end our DFT code searched for a lower electronic state, with the net spin free. The atoms were held in that search, so it can miss a state that is lower only once they have moved. For the states that count it found none more than 0.03 eV lower.", "Last, this hybrid relaxed the defect straight from each supplied structure. At +6 and +5 that gave the state that counts, whose gain on relaxing is from there.", "With r²SCAN, VASP also relaxed the states that are stable or nearly so in a larger supercell, of 190 atoms whose images lie 12.7 Å apart, and corrected them likewise. That changed their energies by −0.29 eV at +6, −0.02 eV at +5, −0.18 eV at +4, −0.07 eV at +3, −0.17 eV at +2, −0.14 eV at +1, −0.19 eV at 0, −0.25 eV at −1 and −0.26 eV at −2. DD-RSH-CAM wasn't run in that cell, and its energies at those charges are given the same changes. A still larger cell might move a level by up to as much again, either way. Any other charge takes the change of the nearest one that was repeated, or of that one's earlier structure where the larger cell chose another.", "As the Fermi level rises through the gap, the defect's charge goes from +6 to +5, then +4, then +3, then +2, then +1, then 0, then −2. (+6/+5) lies 2.75 eV above the valence-band top and 7.24 eV below the conduction-band bottom. (+5/+4) lies 3.86 eV above the valence-band top and 6.13 eV below the conduction-band bottom. (+4/+3) lies 4.18 eV above the valence-band top and 5.81 eV below the conduction-band bottom. (+3/+2) lies 6.28 eV above the valence-band top and 3.71 eV below the conduction-band bottom. (+2/+1) lies 6.91 eV above the valence-band top and 3.08 eV below the conduction-band bottom. (+1/0) lies 7.63 eV above the valence-band top and 2.36 eV below the conduction-band bottom. (0/−2) lies 8.43 eV above the valence-band top and 1.56 eV below the conduction-band bottom. It takes more than one electron at once (negative U), and there the charge −1 lies 0.25 eV higher.", "Counting from the valence-band top, the study from r²SCAN's energies, in HSE06's gap of 8.1 eV, has (+6/+5) at 1.83 eV; (+5/+4) at 3.01 eV; (+4/+3) at 3.13 eV; (+3/+2) at 4.60 eV; (+2/+1) at 5.53 eV; (+1/0) at 6.31 eV; (0/−2) at 7.22 eV. That puts (+6/+5) 6.28 eV, (+5/+4) 5.10 eV, (+4/+3) 4.98 eV, (+3/+2) 3.51 eV, (+2/+1) 2.58 eV, (+1/0) 1.80 eV and (0/−2) 0.89 eV below HSE06's conduction-band bottom.", "At a charge of +4, with two unpaired electrons and 76% of the atoms' spin on one W, it has 6 O at 1.90 to 2.12 Å, and one Al atom has moved 2.8 Å away from it. At a charge of +5, with one unpaired electron and 76% of the atoms' spin on one W, it has 6 O at 1.84 to 2.02 Å, and one Al atom has moved 2.8 Å away from it. At a charge of +3, with three unpaired electrons and 76% of the atoms' spin on one W, it has 6 O at 2.01 to 2.13 Å, and one Al atom has moved 2.8 Å away from it. At a charge of +6, it has 6 O at 1.83 to 1.97 Å, and one Al atom has moved 2.9 Å away from it. At a charge of +2, with two unpaired electrons and 73% of the atoms' spin on one W, it has 6 O at 2.07 Å and 2 Al at 2.31 Å.", "The defect's own relaxation in DD-RSH-CAM gained 0.08 eV at +6, 0.06 eV at +5, 0.05 eV at +4, 0.04 eV at +3, 0.06 eV at +2, 0.05 eV at +1, 0.04 eV at 0, 0.08 eV at −1 and 0.09 eV at −2.", "At a charge of +4 the defect can capture an electron from the conduction-band bottom, which frees 5.81 eV. The atoms then move, by 1.2 amu^½ Å in mass-weighted distance, and give 1.36 eV to phonons, so the emission peaks at 4.45 eV. Of that relaxation, 0.57 eV is the correction for the cell's size, mostly for the ions' polarisation beyond it. The motion and its forces are only those within the cell. By the forces that set off that motion, the phonons' mean energy is 98 meV, and so the Huang–Rhys factor is 14. That makes the band 0.86 eV wide at half its height in the cold, and 0.88 eV at 300 K. The two states' parabolas cross 3.6 eV up, which is the classical barrier to capture without light. Any error in DD-RSH-CAM's gap passes into these energies. Stiff modes rule the phonons' mean energy, so the Huang–Rhys factor is a lower bound. This isn't the light of a transition within W's own d or f shells, which wasn't calculated. This hybrid's light, as it's calculated here, wasn't checked against measurement.", "Where W has a partly filled d or f shell, its levels are less sure, since its starting structures and spins come mostly from semilocal functionals, and a hybrid too can misplace such a shell. At a charge of +6 the correction for the cell's size is 6.4 eV. It takes the charge as a point, and hasn't been tested here at so high a charge, so what rests on that state is less sure than usual.", "In our tests on oxides of Zn, Cd or main-group metals, DD-RSH-CAM's gap was usually wider than the measured one, in nine of them by 0.7 eV on average. So this gap may be too wide, and levels may lie nearer one edge or both than is given."]}, "run_times": ["HSE06 single point, with a search for lower states, in our DFT code (80 atoms): 145 s on 8 vCPUs (AMD EPYC).", "HSE06 relaxation, with a search for lower states, in our DFT code, 3 runs (80 to 81 atoms): 60 to 469 s each on 8 vCPUs (AMD EPYC, Intel Xeon).", "HSE06 band edges of the host in our DFT code (10 atoms): 10 s on 16 vCPUs (AMD EPYC).", "HSE06 relaxation of the host's own cell in our DFT code (10 atoms): 27 s on 8 vCPUs (Intel Xeon).", "HSE06 band edges of the host in our DFT code (10 atoms): 23 s on 8 vCPUs (AMD EPYC).", "HSE06 relaxation, with a search for lower states, in our DFT code, 8 runs (81 atoms): 12 to 34 s each on one H200.", "DD-RSH-CAM single point, with a search for lower states, in our DFT code (80 atoms): 190 s on 8 vCPUs (AMD EPYC).", "DD-RSH-CAM relaxation, with a search for lower states, in our DFT code, 2 runs (80 to 81 atoms): 142 to 1,076 s each on 8 vCPUs (AMD EPYC).", "DD-RSH-CAM band edges of the host in our DFT code (10 atoms): 16 s on 16 vCPUs (AMD EPYC).", "DD-RSH-CAM relaxation of the host's own cell in our DFT code (10 atoms): 128 s on 8 vCPUs (Intel Xeon).", "DD-RSH-CAM band edges of the host in our DFT code (10 atoms): 110 s on 8 vCPUs (Intel Xeon).", "DD-RSH-CAM relaxation, with a search for lower states, in our DFT code, 8 runs (81 atoms): 20 to 44 s each on one H200.", "HSE06 relaxation, with a search for lower states, in our DFT code, 2 runs (81 atoms): 14 to 22 s each on one H100.", "HSE06 single point, with a search for lower states, in our DFT code (81 atoms): 12 s on one H200.", "DD-RSH-CAM relaxation, with a search for lower states, in our DFT code, 2 runs (81 atoms): 29 to 38 s each on one H100.", "DD-RSH-CAM single point, with a search for lower states, in our DFT code (81 atoms): 19 s on one H200.", "HSE06 single point of a reference in our DFT code (1 atoms): 19 s on 8 vCPUs (AMD EPYC).", "r²SCAN single point, with a search for lower states, in our DFT code, 9 runs (80 to 81 atoms): 33 to 160 s each on 8 vCPUs (AMD EPYC, AMD EPYC 9755, Intel Xeon).", "r²SCAN single point of a reference in our DFT code (1 atoms): 4 s on 8 vCPUs (AMD EPYC).", "G₀W₀ of the host in our DFT code (10 atoms): 29 s on 16 vCPUs (Intel Xeon).", "G₀W₀ of a doped supercell in our DFT code, 3 runs (81 atoms): 26 to 62 s each on 16 vCPUs (AMD EPYC, AMD EPYC 9755)."]}